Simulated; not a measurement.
{"formula": "Y2AgAu3Al4", "space_group": "P-4m2", "property": "electron–phonon coupling and superconductivity", "method": {"name": "Harmonic phonons and their coupling to the electrons by linear response in PBEsol, with spin–orbit coupling, and then the isotropic Eliashberg equations, with an assumed μ* of 0.13, the conventional value (arXiv:cond-mat/9604124), which we take at the phonons' root mean square energy", "program": "dft", "known_error": "In our tests on 11 heavy superconductors it gave 0.4 to 3.4 times the measured transition temperatures, and typically 0.8 times."}, "notes": ["The mesh of phonons stands for a supercell 12 Å wide. The electrons' smearing of 0.4 eV, with which the phonons were calculated, can hide a weak charge-density wave. For the sums over the Fermi surface, the phonons and their coupling were interpolated onto a much denser mesh.", "A transition temperature of zero means that none was found down to 0.1 K.", "Our own script gets the gap at 0 K, which is Δ and not 2Δ, from the isotropic transition by Mitrović's fit, the coherence length from that gap, and the penetration depth from λ and the plasma energy, as means over directions for a crystal without defects.", "It's in PBEsol since we don't run r²SCAN's linear response with spin–orbit coupling."], "caution": "Some of these results are doubtful; see the notes after them.", "structure": {"cell": {"a": 4.289, "c": 10.596}, "sites": [["Y", "2g", 0, 0.5, 0.2508], ["Ag", "1a", 0, 0, 0], ["Au", "1b", 0.5, 0.5, 0], ["Au", "2g", 0, 0.5, 0.6336], ["Al", "1c", 0.5, 0.5, 0.5], ["Al", "1d", 0, 0, 0.5], ["Al", "2g", 0, 0.5, 0.8659]], "relaxed_in": "r²SCAN", "starting_structure": "a calculated one from the Alexandria database"}, "values": {"electron_phonon_coupling_lambda": 0.41, "lambda_by_the_element_that_moves": {"Y": 0.1, "Ag": 0.04, "Au": 0.17, "Al": 0.09}, "three_lowest_branches_share_of_lambda_percent": 22, "most_strongly_coupled_share_of_the_zone_that_gives_half_of_lambda_percent": 47, "superconducting_temperature_K": 0.25, "superconducting_temperature_at_other_mu_star_K": {"0.10": 0.56, "0.16": 0}, "superconducting_temperature_anisotropic_K": 0.26, "superconducting_temperature_by_mcmillans_formula_K": 0.3, "superconducting_temperature_by_allen_and_dynes_formula_K": 0.3, "superconducting_gap_meV": 0.037, "london_penetration_depth_nm": 48, "coherence_length_nm": 2400, "sommerfeld_coefficient_with_phonon_enhancement_mJ_per_K2_per_mol_of_formula_units": 15, "states_of_both_spins_at_fermi_level_per_eV_per_atom": 0.46, "plasma_energy_eV": 4.9, "root_mean_square_fermi_speed_1e6_m_per_s": 0.61, "coupling_weighted_logarithmic_mean_phonon_energy_meV": 12, "coupling_weighted_root_mean_square_phonon_energy_meV": 18, "lambda_times_mean_square_phonon_energy_meV2": 140, "phonon_energy_below_which_half_of_lambda_lies_meV": 12, "highest_phonon_energy_meV": 44}, "ground_state": {"method": "r²SCAN", "program": "dft", "energy_above_hull_meV_per_atom": 0, "magnetic_order": "none"}, "notes_on_the_results": {"notes": ["The values aren't for the structure given, but for the one to which it relaxes again in PBEsol without spin–orbit coupling, where its volume is 1.7% smaller.", "The anisotropic transition temperature is from equations that let the gap vary over the Fermi surface, and follow the density of states away from the Fermi level. At a quarter of that temperature, the middle 90% of the states at the Fermi level have gaps of 0.034 to 0.045 meV, a spread of 29% of their mean. With a transition under 1 K, that spread is unsure, and isn't among the values.", "With an eighth of the points on the mesh for the Fermi surface, λ comes out within 1%, and the transition within 0.1 K. The full mesh's density of states is within 3% of the converged one. The phonons' own mesh wasn't refined. At q = (0, 0, 0.5), q = (0.5, 0, 0.5) and q = (0.5, 0.5, 0.5) in the reciprocal axes of the cell that is given, where a distortion would double the primitive cell, the phonons are merely interpolated, so an instability there could be missed."]}, "run_times": {"this_property": ["PBEsol single point, 2 runs (10 atoms): 10 s (64 k-points) and 29 s (432 k-points) on 4 vCPUs (Intel Xeon).", "PBEsol relaxation (10 atoms, 196 k-points, 6 steps): 20 s on 4 vCPUs (Intel Xeon).", "PBEsol+SOC DFPT electron–phonon coupling with its ground state, Boltzmann resistivity and Eliashberg equations (10 atoms, 216 k-points, 8-point q-mesh, 4,096-point fine k- and q-mesh): 2.3 h on 60 vCPUs (Intel Xeon).", "Together these used 138 vCPU-hours."]}}